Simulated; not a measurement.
{"formula": "Sr2ZnSbP", "space_group": "P2_1/m", "property": "point defect", "of": {"defect": "P vacancy"}, "method": {"name": "r²SCAN+rVV10 supercell at one k-point, searched from several starting structures in PBEsol, corrected for its size, and set against HSE06's band edges", "program": "VASP 6.6.1, with our DFT code for the band edges and the permittivity, and pydefect 0.10.1 for the correction", "known_error": "Seven anion vacancies' levels were 0.6 eV from measured ones on average; formation energies were 0.5 eV off for Schottky and Frenkel pairs, nearly all in halides, and a like calculation of neutral oxygen vacancies was 0.8 eV off."}, "notes": ["Charges from +3 to +1 were calculated, in a supercell of 50 atoms whose images lie 11.1 Å apart. There, at one mean-value k-point, away from Γ, VASP relaxed five defect structures with PBEsol, and then, with r²SCAN+rVV10, the best at each charge that the defect held. A relaxation stops, often at its first step in the second functional, once it is predicted to gain under 4 meV more in the first or 8 meV in the second, and that gain is counted. One that runs out of steps may have up to 50 meV left. The size correction (after Kumagai and Oba) uses a static permittivity of 12.8 to 18.1 by axis.", "The remaining notes are on the crystal's structure and ground state.", "Without spin–orbit coupling, a narrow gap in r²SCAN+rVV10 of a compound of Sb, Te, Hg or Tl can be too wide as well as too narrow."], "caution": "Some of these results are doubtful; see the notes after them.", "structure": {"cell": {"a": 7.528, "b": 4.423, "c": 9.309, "beta": 106.76}, "sites": [["Sr", "2e", 0.1894, 0.25, 0.3951], ["Sr", "2e", 0.2263, 0.25, 0.9698], ["Zn", "2e", 0.5143, 0.25, 0.7379], ["Sb", "2e", 0.6901, 0.25, 0.3018], ["P", "2e", 0.8259, 0.25, 0.8234]], "relaxed_in": "r²SCAN+rVV10", "starting_structure": "a calculated one from the Alexandria database"}, "values": {"host_band_gap_eV": 0.99, "stable_charges": [1, 0], "further_charges_may_be_stable": true, "transition_levels": [{"charges": "+1/0", "above_valence_band_eV": 0.96, "below_conduction_band_eV": 0.03, "kind": "shallow donor"}], "formation_energy_with_fermi_level_at_valence_band_top_eV": {"+2": 0.98, "+1": 0.56, "0": 1.52}, "formation_energy_with_fermi_level_in_mid_gap_eV": 1.06, "growth_for_these_energies": {"favours_the_defect": "most", "chemical_potentials_from_elements_at_0_K_eV": {"P": -1.35}, "in_equilibrium_with": ["the phases into which the crystal would decompose, in its place", "solid Sr₂ZnP₂ from Alexandria", "solid Sr₂ZnSb₂ (structure by analogy)", "solid Sr₄Sb₃ from OQMD", "solid Sr₄Zn₅₁ from the Materials Project"]}, "opposite_growth": {"chemical_potentials_from_elements_at_0_K_eV": {"P": -0.94}, "in_equilibrium_with": ["the phases into which the crystal would decompose, in its place", "solid Sr₂ZnP₂ from Alexandria", "solid Sr₂ZnSb₂ (structure by analogy)", "solid Sr₅Sb₄ (structure by analogy)", "solid SrZn₂P₂ from the Materials Project"], "adds_to_formation_energy_eV": 0.41}}, "ground_state": {"method": "r²SCAN+rVV10", "program": "our DFT code", "energy_above_hull_meV_per_atom": 9, "magnetic_order": "none"}, "notes_on_the_results": {"notes": ["Aligned by the mean electrostatic potential, HSE06's valence-band top lies 0.22 eV below r²SCAN+rVV10's, and its conduction-band bottom 0.13 eV above r²SCAN+rVV10's, whose gap is 0.65 eV with the supercell's settings. These values leave out spin–orbit coupling, which narrows the ground state's gap by 0.03 eV. Unless it is said below, a deep level stays put while those edges move, so its depth changes by that edge's shift.", "The level (+1/0) is shallow: no supercell had that charge, and a hydrogen-like model with a calculated band mass of 0.63 free-electron masses binds it by roughly 0.034 eV.", "At a charge of +1, its nearest Zn (at first 2.25 Å away) moves about 0.5 Å inwards.", "These energies put the crystal 9 meV per atom above its competing phases of other formulas, which is within the functional's error, so it is taken as level with them, which narrows the chemical potentials' range or fixes them.", "No run was made at a charge of 0, so a deeper state there isn't ruled out. No run was made at a negative charge, since the search stops where PBEsol shows no level of the defect's own for more electrons, so such a state isn't ruled out.", "With the Fermi level at the valence-band top, the formation energy is 1.79 eV at a charge of +3. By these runs that charge is never stable, and in a larger cell the defect may not keep it."]}, "run_times": {"this_property": ["Our DFT code, r²SCAN single point, 2 runs (10 atoms): 16 s (36 k-points) and 20 s (140 k-points) on 4 vCPUs (AMD EPYC).", "Our DFT code, r²SCAN single point with band energies (10 atoms, 72 k-points, bands at 134 k-points): 14 s on 16 vCPUs (AMD EPYC).", "Our DFT code, r²SCAN single point with band energies, 2 runs (10 atoms, 72 k-points): 12 s (bands at 16 k-points) and 14 s (bands at 15 k-points) on 4 vCPUs (AMD EPYC).", "Our DFT code, HSE06 single point with band energies (10 atoms, 48 k-points, bands at 1 k-point): 1.7 min on 16 vCPUs (Intel Xeon).", "Our DFT code, r²SCAN single point with band energies (10 atoms, 72 k-points, bands at 4 k-points): 16 s on 4 vCPUs (Intel Xeon).", "Our DFT code, r²SCAN DFPT Γ-point phonons, permittivity and Born charges with their ground state (10 atoms, 72 k-points, 216-point k-mesh for the density and further k-points of its own for the field's response): 2.6 min on 16 vCPUs (Intel Xeon).", "pydefect, finite-size charge corrections, 8 runs: 1 to 3 s each on 4 vCPUs, summing to 15 s.", "Its runs, timed or not, include those on the perfect crystal, and any on an element, but not those behind its hull of competing phases."]}}